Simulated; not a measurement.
{"series": "Guests making the same hops into vacancies of amorphous Cu₅₀Zr₅₀, in which only the guest changes", "guest": "Ta", "host": "amorphous Cu₅₀Zr₅₀", "what": "One Ta atom on a site of Cu or Zr, hopping into a vacancy of that site's element beside it. A real glass needn't diffuse by vacancies, which can close up, above all when it's warm.", "method": "Plane-wave PAW DFT in our DFT code, in neutral cells at the host's own lattice, with a Gaussian smearing of 0.1 eV and no vibrational terms. r²SCAN relaxed the atoms to about 0.025 eV/Å, and ran climbing-image elastic bands to 0.06, at the one k-point (¼, ¼, ¼) and without the program's default test that a top has only one unstable direction. Its energies are single points with a search for lower electronic states, on a shifted 2×2×2 mesh, with a smooth cutoff centred on 510 eV, and are extrapolated to no smearing. PBEsol and RPBE have the same structures, scaled to the host's volume in that functional, with no relaxation or search of their own, so a very low barrier can come out negative. They start from r²SCAN's state, or for a foreign guest from V to Ni afresh, with a moment on it.", "search": "The learned potential PET-MAD-S 1.6 tried 96 random vacancies, each with up to three of its nearest like atoms. 54 stayed open at both ends of a hop with a barrier, and each took its easiest such hop. r²SCAN ran 12 of them for the host's own atom, and these are among those that it confirmed. So they aren't a fair sample of all its sites, and probably favour that atom over a guest. A guest starts from that atom's band. The potential also relaxed three bowed paths for it, and r²SCAN ran the lowest that went another way, if that was about as low. Other neighbours' hops, and the vacancy's way back round the guest, weren't tried.", "definitions": "The substitution energy is that of exchanging a host atom for the guest, with both elements as reservoirs. It and the binding count from any lower state to which the host relaxed once its atom was put back (host_settled_by_eV). A vacancy's formation energy is against its own element too. The binding is positive where the guest makes the vacancy cheaper to form. The barrier is the path's top over its start. The activation over the host's own atom is the guest's barrier, less that atom's on the same hop and less the binding. An element's reference is its crystal, relaxed in each functional: body-centred cubic Ta; face-centred cubic Cu; hexagonal close-packed Zr. A rate is (kT/h) exp(−barrier/kT), with that prefactor assumed, for a guest that is already at the start. It ignores the hop back, and so is no rate of diffusion. Neighbours lie within 0.45 Å of the sum of the two covalent radii. Charges and volumes are Bader's, and are null where the program warned of unstable basins at or beside the guest, and for Be, whose charges proved erratic. Moments are Hirshfeld's, and in a host that is otherwise no magnet a small one on the cell alone may be an artefact. atoms_near lists those within 3.6 Å of the guest, by their x, y and z from it in Å. band is at the one k-point, and gives each image's distance of the guest from its start in Å, and its energy in eV. Of the other bands, an unfinished one was usually stopped as too high, so its top is no saddle, and one to no well ends under 0.05 eV below its top. band's_warnings are the program's own codes. estimated_change_at_a_relaxed_volume_eV comes from the pressures and the bulk modulus, and isn't included in any value.", "lab_check": "This missed its check. In 14 cases in glasses of metals alone, changes between guests in the main method's mean activation over the host's own atom were set against those in measured activation energies of diffusion (Hahn et al., 1987; Dörner and Mehrer, 1991; Sharma et al., 1994; Faupel et al., 2003). They were off by a mean of 0.28 eV, or 99% of their measured size, and 3 of the 6 over 0.3 eV had the right sign. No barrier, binding, substitution energy or vacancy's energy was checked by itself.", "known_errors": "Sites differ, and one guest's barriers in one host scatter by a median 60% of their mean. A missed path leaves a barrier too high. Twice as many bowed paths from another seed moved 48 barriers by a mean of 0.000 eV (0.0% of their mean size). Going from the one k-point to the mesh moved 1309 barriers of voids and vacancies by a mean of 0.05 eV (5% of their mean size), and a 3×3×3 mesh then moved 16 voids' barriers by a mean of 0.02 eV (1% of their mean size). VASP's r²SCAN, on the same structures, differed from 23 barriers by a mean of 0.005 eV (0.5% of their mean size). The test of a top's order left 13 voids' barriers unchanged, 12 of them in metallic glasses. Three more, in trial cells of nitrides, gave no comparison, as the repeat found a lower start. No larger cell was tried.", "the_host": {"cells": "3 periodic cells with no surface, chosen from four or five for a low energy and no strong Bragg peak, though so small a cell can be partly ordered or demixed. Learned potentials quenched them from the melt (NEP89, under 1 GPa, at about 1 and 6 K/ps). The learned PET-MAD-S 1.6 annealed each briefly and kept whichever of 530 or more local disturbances, swaps of unlike atoms among them, lowered it, and r²SCAN relaxed it to about zero stress. Such a glass can still settle further, and a deposited film can be more porous, less pure or crystalline.", "atoms_in_a_cell": {"Cu": 50, "Zr": 50}, "in_r²SCAN_without_spin": {"density_g_cm3": 7.39, "one_cell's_rough_bulk_modulus_GPa": 120, "states_at_the_Fermi_level_per_eV_and_atom": 0.82}}, "over_the_hops": {"on_Cu_sites": {"substitution_energy_eV": {"count": 3, "mean": {"r²SCAN": 1.28, "PBEsol": 1.18, "RPBE": 1.1}, "r²SCAN's_range": [0.73, 1.64], "r²SCAN's_standard_error": 0.28, "methods'_agreement_beyond_0.05_eV": {"on_each_member's_sign": {"agree": 3, "disagree": 0}, "on_each_pair's_order": {"agree": 3, "disagree": 0}}}, "binding_to_the_vacancy_eV": null, "barrier_eV": null, "activation_over_the_host's_own_atom_eV": null}, "on_Zr_sites": {"substitution_energy_eV": {"count": 1, "mean": {"r²SCAN": 0.71, "PBEsol": 0.7, "RPBE": 0.7}, "methods'_agreement_beyond_0.05_eV": {"on_each_member's_sign": {"agree": 1, "disagree": 0}}}, "binding_to_the_vacancy_eV": {"count": 1, "mean": {"r²SCAN": -0.35, "PBEsol": -0.42, "RPBE": -0.38}, "methods'_agreement_beyond_0.05_eV": {"on_each_member's_sign": {"agree": 1, "disagree": 0}}}, "barrier_eV": {"count": 1, "mean": {"r²SCAN": 0.68, "PBEsol": 0.56, "RPBE": 0.61}, "methods'_agreement_beyond_0.05_eV": {"on_each_member's_sign": {"agree": 1, "disagree": 0}}}, "activation_over_the_host's_own_atom_eV": {"count": 1, "mean": {"r²SCAN": 0.77, "PBEsol": 0.72, "RPBE": 0.7}, "methods'_agreement_beyond_0.05_eV": {"on_each_member's_sign": {"agree": 1, "disagree": 0}}}}}, "hops": [{"hop": 1, "cell": 1, "between_sites_of": "Cu", "no_barrier": "The guest hardly rests at its start, as its path rises by under 0.05 eV, on the band or in the single points.", "no_binding": "The pair falls from its start with hardly any barrier, so that is no resting place.", "substitution_energy_eV": {"r²SCAN": 1.48, "PBEsol": 1.38, "RPBE": 1.31}, "barrier_of_the_host's_own_atom_eV": {"r²SCAN": 0.57, "PBEsol": 0.59, "RPBE": 0.5}, "vacancy's_formation_energy_with_no_guest_eV": {"r²SCAN": 0.63, "PBEsol": 0.57, "RPBE": 0.49}, "in_r²SCAN": {"with_no_vacancy": {"distance_from_the_site_Å": 0.2, "neighbours": {"Cu": {"count": 5, "shortest_Å": 2.5, "mean_Å": 2.81}, "Zr": {"count": 6, "shortest_Å": 2.78, "mean_Å": 2.85}}, "charge_e": null, "moment_μB": 0.0}, "at_the_start": {"neighbours": {"Cu": {"count": 5, "shortest_Å": 2.72, "mean_Å": 2.93}, "Zr": {"count": 6, "shortest_Å": 2.77, "mean_Å": 2.87}}, "charge_e": null, "moment_μB": 0.0, "cell's_moment_μB": 0.6}}}, {"hop": 2, "cell": 1, "between_sites_of": "Zr", "barrier_eV": {"r²SCAN": 0.68, "PBEsol": 0.56, "RPBE": 0.61}, "end_over_start_eV": {"r²SCAN": -0.06, "PBEsol": -0.1, "RPBE": -0.09}, "substitution_energy_eV": {"r²SCAN": 0.71, "PBEsol": 0.7, "RPBE": 0.7}, "binding_to_the_vacancy_eV": {"r²SCAN": -0.35, "PBEsol": -0.42, "RPBE": -0.38}, "activation_over_the_host's_own_atom_eV": {"r²SCAN": 0.77, "PBEsol": 0.72, "RPBE": 0.7}, "barrier_of_the_host's_own_atom_eV": {"r²SCAN": 0.26, "PBEsol": 0.25, "RPBE": 0.29}, "vacancy's_formation_energy_with_no_guest_eV": {"r²SCAN": 2.32, "PBEsol": 2.31, "RPBE": 2.01}, "log10_of_the_hop's_rate_per_s": {"100 °C": {"r²SCAN": 3.7, "PBEsol": 5.4, "RPBE": 4.6, "spread": 1.7}, "400 °C": {"r²SCAN": 8.0, "PBEsol": 9.0, "RPBE": 8.6, "spread": 1.0}}, "in_r²SCAN": {"with_no_vacancy": {"distance_from_the_site_Å": 0.1, "neighbours": {"Cu": {"count": 7, "shortest_Å": 2.71, "mean_Å": 2.87}, "Zr": {"count": 8, "shortest_Å": 2.91, "mean_Å": 3.22}}, "charge_e": 0.02, "volume_Å³": 21.0, "moment_μB": 0.0}, "at_the_start": {"neighbours": {"Cu": {"count": 7, "shortest_Å": 2.64, "mean_Å": 2.87}, "Zr": {"count": 7, "shortest_Å": 3.01, "mean_Å": 3.26}}, "charge_e": null, "moment_μB": 0.5, "cell's_moment_μB": 1.4, "moment's_size_in_each_method_μB": {"r²SCAN": 0.5, "PBEsol": 0.0, "RPBE": 0.0}}, "at_the_top": {"neighbours": {"Cu": {"count": 6, "shortest_Å": 2.57, "mean_Å": 2.86}, "Zr": {"count": 4, "shortest_Å": 2.87, "mean_Å": 3.17}}, "charge_e": 0.4, "volume_Å³": 22.7, "moment_μB": 0.0, "cell's_moment_μB": 0.5, "atoms_near": "Cu -0.46 -2.01 1.54; Cu 1.13 2.19 -1.08; Cu 0.35 -1.00 -2.47; Cu -0.95 2.58 0.15; Zr -2.11 0.70 1.82; Zr 1.62 -2.40 -0.44; Cu -1.82 0.18 -2.59; Zr 2.94 0.21 -1.41; Cu 0.06 2.08 2.54"}, "moving_most_across_the_top": "the guest", "at_the_end": {"neighbours": {"Cu": {"count": 7, "shortest_Å": 2.58, "mean_Å": 2.77}, "Zr": {"count": 6, "shortest_Å": 3.0, "mean_Å": 3.23}}, "charge_e": null, "moment_μB": 0.0}, "jump_Å": 2.91, "neighbours_left_behind": 9, "other_atoms_that_moved_over_1_Å": [], "band": [[0.0, 0.0], [0.3, 0.05], [1.0, 0.47], [1.7, 0.63], [2.3, 0.44], [2.8, 0.09], [2.9, 0.0]], "moved_with_spin": false, "rise_in_the_cell's_pressure_from_start_to_top_GPa": -0.2, "estimated_change_at_a_relaxed_volume_eV": {"barrier": -0.02}}}, {"hop": 3, "cell": 2, "between_sites_of": "Cu", "no_barrier": "Beside this guest, a host atom (Zr) moved into the vacancy, so the guest doesn't make this hop.", "no_binding": "The vacancy didn't stay open beside this guest.", "substitution_energy_eV": {"r²SCAN": 0.73, "PBEsol": 0.57, "RPBE": 0.51}, "barrier_of_the_host's_own_atom_eV": {"PBEsol": 1.83}, "vacancy's_formation_energy_with_no_guest_eV": {"PBEsol": 1.41, "RPBE": 1.33}, "in_r²SCAN": {"with_no_vacancy": {"distance_from_the_site_Å": 0.1, "neighbours": {"Cu": {"count": 3, "shortest_Å": 2.59, "mean_Å": 2.89}, "Zr": {"count": 9, "shortest_Å": 2.76, "mean_Å": 2.97}}, "charge_e": null, "moment_μB": 0.0, "cell's_moment_μB": 1.4}, "at_the_start": {"neighbours": {"Cu": {"count": 1, "shortest_Å": 2.79, "mean_Å": 2.79}, "Zr": {"count": 9, "shortest_Å": 2.75, "mean_Å": 2.89}}, "charge_e": null, "moment_μB": 0.0, "cell's_moment_μB": 1.6}}}, {"hop": 4, "cell": 3, "between_sites_of": "Cu", "no_barrier": "From both sites the guest relaxed to within 1 Å of one place, so it makes no hop between them.", "no_binding": "The guest's places with and without the vacancy are 1.6 Å apart, so the difference between two sites might count as binding.", "doubts": ["At the start, the guest lies over 1 Å from its place in the hop of the host's own atom."], "substitution_energy_eV": {"r²SCAN": 1.64, "PBEsol": 1.57, "RPBE": 1.47}, "barrier_of_the_host's_own_atom_eV": {"r²SCAN": 0.12, "PBEsol": 0.07, "RPBE": 0.08}, "in_r²SCAN": {"with_no_vacancy": {"distance_from_the_site_Å": 0.1, "neighbours": {"Cu": {"count": 4, "shortest_Å": 2.53, "mean_Å": 2.75}, "Zr": {"count": 7, "shortest_Å": 2.64, "mean_Å": 2.91}}, "charge_e": -0.77, "volume_Å³": 22.0, "moment_μB": 0.0, "cell's_moment_μB": 0.8}, "at_the_start": {"neighbours": {"Cu": {"count": 4, "shortest_Å": 2.81, "mean_Å": 2.98}, "Zr": {"count": 8, "shortest_Å": 2.83, "mean_Å": 3.04}}, "charge_e": -0.83, "volume_Å³": 25.0, "moment_μB": 0.0, "cell's_moment_μB": 0.1, "atoms_near": "Cu 1.19 2.47 0.62; Zr -1.43 -2.44 0.19; Zr -2.70 0.46 -0.74; Zr 2.69 0.14 -0.98; Zr -0.11 2.26 -1.77; Zr 1.62 -2.11 1.10; Cu -1.35 2.61 0.63; Cu -0.59 -1.50 2.58; Cu 2.55 0.67 1.59; Zr -2.17 0.74 2.27; Zr 0.92 -2.27 -2.19; Zr 0.64 1.19 3.29"}}}], "run_times": ["r²SCAN relaxations and elastic bands in our DFT code, for a hop into a vacancy, 6 runs (99 atoms): 17 to 48 s each on one H100.", "searches for lower electronic states, and single points in r²SCAN, PBEsol and RPBE, in our DFT code, 6 runs (99 to 100 atoms): 63 to 304 s each on one H200.", "a search for paths on the learned potential PET-MAD-S 1.6, 4 runs (99 atoms): 64 to 894 s each on 4 vCPUs (AMD EPYC).", "searches for lower electronic states, and single points in r²SCAN, PBEsol and RPBE, in our DFT code, 9 runs (99 to 100 atoms): 48 to 211 s each on one H100.", "r²SCAN relaxations in our DFT code, of a guest on the host's site, 4 runs (100 atoms): 209 to 572 s each on 8 vCPUs (AMD EPYC, AMD EPYC 9755, Intel Xeon).", "r²SCAN relaxations and elastic bands in our DFT code, for a hop into a vacancy, 2 runs (99 atoms): 30 to 34 s each on one H200.", "r²SCAN relaxation of an element's crystal in our DFT code, 3 runs (1 to 2 atoms): 9 to 12 s each on 8 vCPUs (AMD EPYC).", "PBEsol relaxation of an element's crystal in our DFT code, 3 runs (1 to 2 atoms): 7 to 8 s each on 8 vCPUs (AMD EPYC).", "RPBE relaxation of an element's crystal in our DFT code, 3 runs (1 to 2 atoms): 8 to 9 s each on 8 vCPUs (AMD EPYC)."]}